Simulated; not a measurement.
{"formula": "Mg3Rh2In2", "space_group": "R-3m", "property": "optical response and colour of a metal", "method": {"name": "r²SCAN", "program": "dft", "known_error": "In our tests on 21 metals, its reflectance near 633 nm missed the measured one by 4 percentage points in the median, but by 19 to 28 in copper, TiN and AuAl₂, and in an earlier test by 38 in VN."}, "notes": ["The spectrum is that of independent particles, without local fields or spin–orbit coupling. The free electrons' damping isn't calculated, but taken as 0.1 eV. The transitions between bands are smeared by 0.1 eV, and their lifetimes, which would smooth peaks and dips, are left out.", "A reflectance is a flat surface's at normal incidence, and the colour is that of its mirror reflection in daylight. They and ε are means over polarisations. The film is free-standing and has that mean ε, and the sunlight is AM1.5G. The sphere is far smaller than the wavelength, and a value for a range is a mean over photon energy. The dip is the lowest clear local minimum from 390 to 750 nm, and its place is only rough.", "The lowest plasmon is taken as the first energy at which ε₁ rises through zero with an ε₂ under 2, or under 5 if that zero is sharp. The strongest peak of energy loss can lie far higher. Over 8 eV ε₁ often grazes zero, so the plasmon can be many eV wide, and another zero could have counted. Its energy hasn't been tested against measurement."], "structure": {"cell": {"a": 4.614, "c": 20.898}, "sites": [["Mg", "3a", 0, 0, 0], ["Mg", "6c", 0, 0, 0.1385], ["Rh", "6c", 0, 0, 0.2681], ["In", "6c", 0, 0, 0.4037]], "relaxed_in": "r²SCAN", "starting_structure": "a calculated one from the Open Quantum Materials Database"}, "values": {"unscreened_plasma_energy_of_free_electrons_eV": 5.2, "least_unscreened_plasma_energy_over_polarisations_eV": 3.61, "polarisation_of_plasmon_and_onset": "across c", "lowest_plasmon_eV": 12.82, "interband_onset_eV": null, "reflectance_percent": {"450 nm": 46, "550 nm": 49, "633 nm": 52, "650 nm": 52}, "permittivity_at_633_nm": {"ε1": -1.0, "ε2": 13}, "dip_in_reflectance": {"wavelength_nm": 440, "reflectance_percent": 45}, "interband_ε2": {"0.5 eV": 59, "0.75 eV": 28, "1 eV": 19, "1.25 eV": 13, "1.5 eV": 12, "2 eV": 13, "3 eV": 13, "5 eV": 6.4}, "plasmonic_quality_−ε1/ε2_at_633_nm": 0.08, "colour_CIELAB": {"L*": 75, "a*": 2, "b*": 3, "C*": 4}, "sunlight_absorbed_by_an_opaque_piece_percent": 41, "daylight_through_a_10_nm_film_percent": 34, "width_of_hyperbolic_range_eV": 0.0, "absorption_of_a_small_sphere_in_water_um2_per_um3": {"400 to 700 nm": 19, "700 to 1350 nm": 6.7}, "mean_interband_ε2_from_800_to_2500_nm": 23}, "ground_state": {"method": "r²SCAN", "program": "dft", "energy_above_hull_meV_per_atom": 20, "magnetic_order": "none"}, "notes_on_the_results": {"notes": ["The free electrons' plasma energy is 5.20 eV (5.8 across c and 3.6 along c). The plasmon is given for light polarised across c, where the crystal conducts best. That polarisation's ε₁ first rises through zero at 5.48 eV, but with an ε₂ of 5.5 that is too damped to count as a plasmon. The lowest zero that is sharp, or has little loss, is the plasmon at 12.82 eV.", "For light polarised across c, the ε₂ of the transitions between bands is already over 1 at 0.3 eV, the lowest energy that is looked at, so no onset is given. A clear window, in which it stays under 1 just above the plasmon, is looked for only where the plasmon lies under 5 eV.", "At 633 nm, by axis, ε is −4.6 + 12i across c and 6.1 + 16i along c. Depending on the polarisation, it reflects 55% across c and 45% along c, a contrast of 10 points.", "The absorption of a small sphere of it in water has no strong, clear peak between 0.5 and 5 eV, but rises to 73 μm² per μm³ by 5 eV. The sphere's plasmon needs ε₁ near −3.5 and a small ε₂.", "From 1.25 eV to 3.03 eV, ε₁ is negative for one polarisation and positive for another, and that is the widest of several such stretches. But to count as hyperbolic it has to be larger in size than ε₂ in both, and no such range is 0.05 eV wide. Within that stretch it comes nearest at 1.56 eV, where ε is −9.1 + 13i across c and 8.5 + 14i along c."]}, "run_times": {"this_property": ["r²SCAN single point with independent-particle optics (7 atoms, 500 k-points, 95 bands, k·p interpolation between the k-points): 64 s on 4 vCPUs (AMD EPYC)."]}}